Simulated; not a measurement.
{"formula": "BaCaMgTe3", "space_group": "Cmcm", "property": "refractive index and optical absorption", "method": {"name": "r²SCAN+rVV10 by independent particles, moved to HSE06's gap, without excitons, local fields, phonons or spin–orbit coupling", "program": "dft", "known_error": "In our tests on 54 crystals with direct gaps over 1.2 eV, it missed the refractive index measured below the gap by 3% on average, while Abbe numbers were about a quarter too high, and absorption near the edge was often only half the measured."}, "notes": ["If p, d or f levels of Te form a band edge, spin–orbit coupling mixes them, which can brighten a weak or forbidden transition, though not one that parity forbids, and can shrink the spread between polarisations.", "The onsets share the error of HSE06's gap. In our tests on 150 semiconductors to which it gave 1 to 4 eV, HSE06 missed the measured gap by 0.3 eV on average, and was up to about 1 eV too narrow in ionic ones.", "Coordinates of k are in the reciprocal axes of the conventional cell.", "The remaining notes are on the crystal's structure and ground state.", "The gap in r²SCAN+rVV10 is typically 20 to 30% too narrow, by our tests.", "With spin–orbit coupling a gap in r²SCAN+rVV10 is usually too narrow, so it needn't be nearer the real one than the gap without."], "caution": "Some of these results are doubtful; see the notes after them.", "values": {"refractive_index_at_long_wavelengths": 2.44, "electronic_permittivity": 5.97, "refractive_index_at_589_nm": 2.63, "refractive_index_at_589_nm_by_polarisation": {"along a": 2.63, "along b": 2.62, "along c": 2.64}, "birefringence_at_long_wavelengths": 0.008, "birefringence_at_589_nm": 0.018, "abbe_number": null, "onset_of_direct_absorption_at_1_per_μm_eV": 2.88, "onset_above_band_gap_eV": 0.7, "onset_of_direct_absorption_at_10_per_μm_eV": 3.88, "direct_absorption_at_589_nm_per_μm": 0, "efficiency_of_an_ideal_solar_cell_0.5_μm_thick_by_direct_absorption_percent": 7.4}, "structure": {"cell": {"a": 4.603, "b": 15.197, "c": 11.706}, "sites": [["Ba", "4c", 0, 0.247, 0.25], ["Ca", "4a", 0, 0, 0], ["Mg", "4c", 0, 0.5295, 0.25], ["Te", "4c", 0, 0.9222, 0.25], ["Te", "8f", 0, 0.3612, 0.563]], "relaxed_in": "r²SCAN+rVV10", "starting_structure": "a calculated one from the Open Quantum Materials Database"}, "ground_state": {"method": "r²SCAN+rVV10", "program": "dft", "energy_above_hull_meV_per_atom": 24, "magnetic_order": "none"}, "notes_on_the_results": {"notes": ["Every transition is moved up by 0.35 eV, which makes the least direct gap 2.30 eV, as in HSE06. The band gap in HSE06 is 2.18 eV, and without phonons nothing is absorbed between the two.", "The transition across r²SCAN+rVV10's least direct gap, at the zone-boundary point k = (0, 1, 0), is weak: its Kane energy 2|p|²/m is 0.37 eV, as a mean over polarisations (0.00 along a, 0.00 along b and 1.1 along c). The first transition at that point whose mean Kane energy is 1 eV or more lies 1.10 eV higher.", "Direct absorption that is under 1 per μm, but can still matter in a thick piece, begins at the least direct gap of 2.30 eV.", "Some polarisation reaches 1 per μm at 2.48 eV, and at 3.07 eV all of them do, a spread of 0.60 eV. By axis, it is first reached at 2.75 eV along a, 3.07 eV along b and 2.48 eV along c.", "Up to 9 eV, the mean ε₂, smoothed, has a peak of 13 at 4.8 eV.", "The mean index rises by 0.1641 from 656 to 486 nm, for an Abbe number of 10.0, which doesn't count, since the crystal absorbs at or near those wavelengths.", "Sunlight (AM1.5G) offers 10.9 mA/cm² above the band gap of 2.18 eV, of which a film 500 nm thick on a mirror, with no reflection at its front, absorbs 4.3 by direct transitions. With only the radiative loss of a perfect absorber with that gap, a film's efficiency would be 7.4%.", "Spin–orbit coupling, which is left out, narrows the least direct gap by 0.13 eV, and may move the onsets by as much."]}, "run_times": {"this_property": ["HSE06 single point with band energies (12 atoms, 24 k-points, bands at 2 k-points): 24 s on 16 vCPUs (AMD EPYC).", "r²SCAN+rVV10 single point with independent-particle optics, 2 runs (12 atoms, 48 k-points): 36 s (1 k-point for the optics, 45 empty bands) and 8.7 min (91 empty bands) on 4 vCPUs (AMD EPYC).", "Together these used 43 vCPU-minutes."]}}